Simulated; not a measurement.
{"formula": "CeRhSn", "space_group": "P-62m", "property": "relaxed structure and formation energy", "method": {"name": "r²SCAN", "program": "dft", "known_error": "On alloys and other crystals with few anions or none in our tests, it missed measured formation enthalpies by 0.05 eV per atom and volumes by 1.5% on average."}, "notes": ["A learned potential took the relaxation's first steps, and DFT finished it. No distortion of lower symmetry was looked for, except any that an order of spins or orbitals brings, so the crystal may be unstable against one.", "The values with spin–orbit coupling rest on a further run, with no atom moved and the spins started along c. All the others leave it out.", "The hull is built from a list of measured and predicted phases of these elements, in the same method. Most of those were relaxed by a learned potential and then loosely by DFT, which in a few left the potential's cell as it was.", "In our tests the cohesive energies of 22 transition metals missed by 0.4 eV per atom on average, and a compound carries its elements' errors in proportion.", "The states at the Fermi level are averaged over about 0.1 eV.", "A label such as Rh1 counts that element's sites, in the structure's order.", "The formation energy is relative to fcc Ce, fcc Rh and grey Sn.", "r²SCAN leaves the 4f electron of trivalent Ce at the Fermi level, which can make an insulator a metal. A partly filled 4f shell has several states in r²SCAN, and a calculation can end in one that is up to 0.1 eV per atom above the lowest. r²SCAN puts grey tin, the reference for Sn, about 0.1 eV per atom too far below white tin, the metal (against the real difference in Mehl et al., arXiv:2010.07168). So a metal's formation energy can be about 0.1 eV too high for each Sn atom, as our fit to measured intermetallics also finds, with a wide scatter. That changes its energy above the hull only where elemental Sn is a competing phase.", "r²SCAN can give a metal moments that are too large, or that the real one lacks, and can choose the wrong order.", "The moment on Ce is the spin alone, without the orbital moment, which opposes the spin and is usually larger."], "caution": "Some of these results are doubtful; see the notes after them.", "structure": {"cell": {"a": 7.464, "c": 4.092}, "sites": [["Ce", "3f", 0.4153, 0, 0], ["Rh", "1a", 0, 0, 0], ["Rh", "2d", "1/3", "2/3", 0.5], ["Sn", "3g", 0.7501, 0, 0.5]], "relaxed_in": "r²SCAN", "before_relaxation": {"source": "a calculated one from the Materials Project", "space_group": "P-62m", "cell": {"a": 7.464, "c": 4.085}, "sites": [["Ce", "3f", 0.414, 0, 0], ["Rh", "1a", 0, 0, 0], ["Rh", "2d", "1/3", "2/3", 0.5], ["Sn", "3g", 0.7493, 0, 0.5]]}}, "values": {"formation_energy_eV_per_atom": -0.929, "energy_above_hull_meV_per_atom": 0, "cohesive_energy_eV_per_atom": 5.15, "band_gap_eV": 0.0, "states_at_fermi_level_per_eV_per_atom": 1.43, "unenhanced_sommerfeld_coefficient_mJ_per_K2_per_mol_of_atoms": 3.37, "density_g_per_cm3": 9.13, "volume_Å3_per_atom": 21.93, "magnetic_order": "antiferromagnetic", "kind_of_order_is_decided_in_this_method": false, "net_moment_μB_per_formula_unit": 0.0, "formation_energy_with_spin_orbit_eV_per_atom": -0.931, "band_gap_with_spin_orbit_eV": 0.0, "states_at_fermi_level_with_spin_orbit_per_eV_per_atom": 1.4, "dimensions_of_bonding": 3, "is_polar": false, "nearest_neighbours_Å": {"Rh–Sn": 2.77, "Ce–Rh": 3.04}, "neighbours": {"Ce": "5 Rh (4 at 3.04 and 1 at 3.10 Å), 6 Sn (2 at 3.23 and 4 at 3.39 Å) and 4 Ce at 3.89 Å", "Rh1": "6 Sn at 2.77 Å and 3 Ce at 3.10 Å", "Rh2": "3 Sn at 2.85 Å and 6 Ce at 3.04 Å", "Sn": "4 Rh (2 at 2.77 and 2 at 2.85 Å), 6 Ce (2 at 3.23 and 4 at 3.39 Å) and 2 Sn at 3.23 Å"}, "lowest_mixture_of_other_formulas": [{"formula": "Ce4Rh4Sn3", "space_group": "C2/c", "share_of_atoms": 0.733, "formation_energy_eV_per_atom": -0.872, "structure_is_by_analogy": true}, {"formula": "CeRhSn2", "space_group": "Cmcm", "share_of_atoms": 0.267, "formation_energy_eV_per_atom": -0.792, "structure_is_from": "the Materials Project"}], "energy_above_that_mixture_meV_per_atom": -78}, "measured": ["Measurements find no magnetic order, down to 0.05 K, by muon spin rotation (quoted by Shimura et al., arXiv:2010.03503, 2020).", "Measured: Sommerfeld coefficient 96.7 mJ/(K²·mol of atoms) (ZrNiAl type, polycrystal, low-temperature saturation value of C/T, specific heat).", "Measured: Sommerfeld coefficient 66.7 mJ/(K²·mol of atoms) (ZrNiAl type, low-temperature saturation value of C/T, non-Fermi-liquid regime).", "Measured: band gap 0 eV (ZrNiAl type, a metal, no gap)."], "notes_on_the_results": {"notes": ["Learned potentials relaxed some other structures of this formula and put them higher, and DFT didn't calculate them, so one may still be lower. The nearest is in space group Pnma, and is estimated to lie about 25 meV per atom higher.", "The relaxed crystal is itself among the listed phases, one from the Materials Project, and the Materials Project or the COD lists a sample in its space group.", "The magnetic order is undecided, since the lowest states are too close to rank with confidence.", "In its magnetic order, a distortion strains the crystal by up to 0.2% and shifts atoms by up to 0.06 Å, which is averaged out in the structure that is given."]}, "run_times": {"relaxation_and_ground_state": ["r²SCAN single point, 6 runs (9 atoms): from 67 s (270 k-points, light settings) to 9.5 min (576 k-points, spin-polarised) on 4 vCPUs (AMD EPYC), summing to 33 min.", "r²SCAN single point, 12 runs (spin-polarised): from 1.7 min (18 atoms, 135 k-points, light settings) to 13 min (18 atoms, 180 k-points, light settings) on 16 vCPUs (AMD EPYC), summing to 78 min.", "r²SCAN relaxation, 8 runs (spin-polarised): from 3.1 min (9 atoms, 225 k-points, 6 steps) to 31 min (18 atoms, 288 k-points, 6 steps) on 16 vCPUs (AMD EPYC), summing to 85 min.", "r²SCAN single point, with its SCF unconverged (18 atoms, 180 k-points, spin-polarised, light settings): 9.7 min on 16 vCPUs (AMD EPYC).", "r²SCAN single point with band energies (18 atoms, 288 k-points, bands at 102 k-points, spin-polarised): 7.2 min on 16 vCPUs (AMD EPYC).", "r²SCAN single point with density of states (18 atoms, 48 k-points, 384-point k-mesh for the density of states, spin-polarised): 2.3 min on 16 vCPUs (AMD EPYC).", "r²SCAN+SOC single point with density of states (18 atoms, 48 k-points, 384-point k-mesh for the density of states): 25 min on 16 vCPUs (AMD EPYC).", "Together these used 58 vCPU-hours."]}}